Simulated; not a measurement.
{"formula": "Zr5Sb3", "space_group": "P6_3/mcm", "property": "phonon-limited electrical resistivity", "method": {"name": "An attempt at harmonic phonons and their coupling to each spin's electrons by linear response in PBEsol, without spin–orbit coupling", "program": "dft", "known_error": "It leaves out magnons and disorder of the spins, and in our tests it gave 0.24 to 0.79 times the measured resistivities of seven magnets that are ordered at 300 K, and Fe's current a polarisation of 21%, against 77% measured in a film (arXiv:2412.20531)."}, "notes": ["It's in PBEsol since we don't run r²SCAN's linear response on magnets.", "The remaining notes are on the crystal's structure and ground state.", "A real form can lie above another if it is made at high pressure or temperature. DFT can also misrank two forms, as r²SCAN puts rutile above anatase, and hcp Co above bcc."], "caution": "The crystal's structure or ground state is in some doubt; see the notes after the results.", "values": {"resistivity_300K_microohm_cm": null}, "structure": {"cell": {"a": 8.499, "c": 5.773}, "sites": [["Zr", "4d", "1/3", "2/3", 0], ["Zr", "6g", 0.2551, 0, 0.25], ["Sb", "6g", 0.6138, 0, 0.25]], "relaxed_in": "r²SCAN", "starting_structure": "a calculated one from the Materials Project"}, "ground_state": {"method": "r²SCAN", "program": "dft", "energy_above_hull_meV_per_atom": 21, "magnetic_order": "ferromagnetic", "kind_of_order_is_decided_in_this_method": false}, "notes_on_the_results": {"notes": ["No value is given. PBEsol loses its moments, so the response would be of another state than the ground state's. Either state may be the real one.", "The remaining notes are on the crystal's structure and ground state.", "Another structure of this formula, one from the Materials Project in space group Pnma, lies 9 meV per atom below the crystal.", "The magnetic order is undecided, since the lowest states are too close to rank with confidence. DFT often gives a metal weak moments that the real one lacks, so this one's may not be real."]}, "run_times": {"this_property": ["PBEsol single point, 2 runs (16 atoms): 14 s (36 k-points, spin-polarised) and 24 s (324 k-points) on 4 vCPUs (AMD EPYC).", "PBEsol single point (16 atoms, 324 k-points, spin-polarised): 17 s on 16 vCPUs (AMD EPYC).", "PBEsol relaxation (16 atoms, 175 k-points, 5 steps): 9 s on 16 vCPUs (AMD EPYC).", "Together these used 9.5 vCPU-minutes."]}}